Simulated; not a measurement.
{"formula": "KCl", "space_group": "Fm-3m", "property": "relaxed structure and ground state", "method": {"name": "r²SCAN0", "program": "dft", "in_general": "The crystal is relaxed with density functional theory in a plane-wave PAW code, using r²SCAN0, a hybrid of r²SCAN with a quarter of exact exchange, with spin. DFT starts from a learned potential's guess (PET-MAD or PET-OMat) where that lies near the starting structure, and from the starting structure too where the guess goes far. A few collinear magnetic orders are tried wherever a moment survives, and the relaxation keeps the starting symmetry unless such an order lowers it. All this is at 0 K, for perfectly ordered crystals, without zero-point energy, spin–orbit coupling, a Hubbard U or long-range dispersion forces. Here r²SCAN relaxes each crystal first and searches its magnetic orders. r²SCAN0 then relaxes it again on a coarser k-mesh, and its energy is corrected to the usual mesh by the change that r²SCAN shows between the two. In HSE06, where we tested it, that leaves an error of about 2 meV per atom in an insulator, and up to 20 in a metal. Where both functionals give a crystal no moments and a gap of over 0.15 eV, and r²SCAN shows that the coarser mesh displaces its structure, that is corrected in the same way."}, "structure": {"cell": {"a": 6.291}, "sites": [["K", "4a", 0, 0, 0], ["Cl", "4b", 0.5, 0.5, 0.5]], "relaxed_in": "r²SCAN0", "starting_structure": "a measured one from the Crystallography Open Database", "before_relaxation": {"space_group": "Fm-3m", "cell": {"a": 6.288}, "sites": [["K", "4a", 0, 0, 0], ["Cl", "4b", 0.5, 0.5, 0.5]]}}, "values": {"volume_Å3_per_atom": 31.12, "density_g_per_cm3": 1.99, "formation_energy_eV_per_atom": -2.261, "band_gap_eV": 7.57, "least_direct_gap_eV": 7.57, "magnetic_order": "none"}, "measured": ["Measured at 298 K: a = 6.288 Å (Walker et al., American Mineralogist 89, 204, 2004; COD 9003112). The relaxed volume is 0.1% larger."], "notes_on_the_results": {"notes": ["Relaxed KCl: space group Fm-3m, 2 atoms in the primitive cell, 31.12 Å³ per atom, 1.99 g/cm³", "Neighbours: K has 6 Cl at 3.15 Å [KCl₆ octahedron]. Cl has 6 K at 3.15 Å.", "Formation energy: −2.261 eV per atom, from bcc K (space group Im-3m) and Cl₂ molecules.", "Magnetism: no moments.", "r²SCAN had relaxed the crystal to 31.12 Å³ per atom.", "Band gap (r²SCAN0): 7.57 eV, direct, at Γ. On this structure r²SCAN's gap is 5.83 eV, and direct."]}, "run_times": {"this_calculation": ["r²SCAN single point, 3 runs (2 atoms): from 1 s (9×9×9 k-mesh) to 2 s (5×5×5 k-mesh, spin-polarised) on 4 vCPUs, summing to 4 s.", "r²SCAN relaxation (2 atoms, 5×5×5 k-mesh, 3 steps): 2 s on 4 vCPUs (Intel Xeon Platinum 8488C).", "r²SCAN0 relaxation (2 atoms, 4×4×4 k-mesh, 2 steps): 17 s on 16 vCPUs (Intel Xeon).", "r²SCAN single point with band energies, 2 runs (2 atoms, 5×5×5 k-mesh): 1 s (bands at 47 k-points) and 1 s (bands at 2 k-points) on 4 vCPUs.", "r²SCAN0 single point (2 atoms, 5×5×5 k-mesh): 3 s on 16 vCPUs (Intel Xeon).", "Together these used 5.9 vCPU-minutes."]}}